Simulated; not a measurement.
{"formula": "PbSO4", "space_group": "Pnma", "property": "the electronic and static permittivities, Born charges and optical vibrations at Γ", "method": {"name": "the dielectric response, starting from the crystal as relaxed in revPBE+D3", "program": "our DFT code", "run_in": "revPBE+D3", "as_run": ["Our DFT code calculated the response to a field and the vibrations at Γ by perturbation theory in revPBE+D3, for the relaxed crystal."], "by_quantity": ["birefringence: revPBE+D3, of the electrons alone, at long wavelengths; in size", "refractive index: revPBE+D3, of the electrons alone, at long wavelengths"], "in_general": "Perturbation theory gives the electronic permittivity and, except in most magnets, the Born charges. Where it can't take the ground state's functional, another stands in. Harmonic vibrations give the ions' part. Against measurements, r²SCAN's electronic permittivity was typically 5% off (HSE06's 2%), at worst 31% high or 66% low, and the top frequency 3%. Across 120 crystals, r²SCAN's static permittivity was typically 4% off below 20, and 21% above. Our DFT code gives the electrons' response and force constants. A repeat uses VASP. Our own scripts take slopes where runs give only forces or Berry phases, impose symmetry and sum rules, find the modes, and apply Gonze and Lee's formulas."}, "notes": ["Our DFT code calculated the response to a field and the vibrations at Γ by perturbation theory in revPBE+D3, for the relaxed crystal."], "caution": "Some of these results are doubtful; see the notes after them.", "structure": {"cell": {"a": 8.594, "b": 5.473, "c": 7.089}, "sites": [["Pb", "4c", 0.1792, 0.25, 0.1646], ["S", "4c", 0.0654, 0.25, 0.6846], ["O", "4c", 0.1982, 0.25, 0.5481], ["O", "4c", 0.4119, 0.25, 0.9082], ["O", "8d", 0.0805, 0.0269, 0.8104]], "relaxed_in": "revPBE+D3", "starting_structure": "a measured one from the Crystallography Open Database"}, "values": {"electronic_permittivity": 3.68, "static_permittivity": null, "refractive_index": 1.92, "birefringence": 0.02, "lowest_optical_vibration_at_Γ_in_cm⁻¹": -26, "highest_vibration_at_Γ_without_the_longitudinal_shift_in_cm⁻¹": 1172, "highest_vibration_at_Γ_with_the_longitudinal_shift_in_cm⁻¹": 1185}, "notes_on_the_results": {"notes": ["Electronic permittivity ε∞, with the ions held: 3.73 along a, 3.65 along b and 3.67 along c, with a mean of 3.68. Well below the gap and above the vibrations, the mean gives a refractive index of 1.920, and the birefringence is 0.020.", "Born charges in e, as means over directions: Pb +3.51 (principal values +3.26, +3.38 and +3.87), S +3.74 (principal values +3.41, +3.71 and +4.10), O1 −1.76 (principal values −2.72, −1.39 and −1.19), O2 −1.61 (principal values −2.76, −1.09 and −0.98), O3 −1.94 (principal values −2.76, −1.60 and −1.45).", "The static permittivity is too unsure to count as a result. A vibration at Γ is imaginary, at 26i cm⁻¹, so in revPBE+D3 the crystal would distort, unless zero-point motion or heat holds it. The ions' response holds only at a minimum. Moving the atoms along the vibration at 26i cm⁻¹ would lower the space group to P2_1/c. From the electrons and the real vibrations alone, the static permittivity would be 81.6 along a, 14.7 along b and 64.7 along c, with a mean of 53.7.", "Optical vibrations at Γ, without the longitudinal shift, run from 26i to 1172 cm⁻¹, and number 69. Other imaginary ones lie at 26i cm⁻¹. The lowest one's kinetic energy is 82% Pb and 18% O, and the highest one's 56% O and 44% S. With the field that a long polar wave brings, the highest frequency in any direction is 1185 cm⁻¹."], "on_the_method": {"caveats": ["The static permittivity is too unsure to count as a result. A vibration at Γ is imaginary, at 26i cm⁻¹, so in revPBE+D3 the crystal would distort, unless zero-point motion or heat holds it.", "Other imaginary ones lie at 26i cm⁻¹.", "D3's coefficients change steeply with this crystal's size, which may have given it a false cell, energy, modulus or magnetic order."]}}, "run_times": {"this_calculation": ["Our DFT code, revPBE+D3 DFPT Γ-point phonons, permittivity and Born charges with their ground state (24 atoms, 36 k-points, 144-point k-mesh for the field's response in a reduced basis): 2.7 min on 16 vCPUs (AMD EPYC)."]}}